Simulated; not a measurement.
{"material": "amorphous Nd₀.₇Y₀.₃O₁.₅ on 4H-SiC", "family": "amorphous insulators on GaN and silicon carbide", "design": {"channel": "4H-SiC", "host": "Nd", "guest": "Y", "share": 0.3, "nitrogen": 0}, "what": "one cell of amorphous Nd₀.₇Y₀.₃O₁.₅", "formula": "Nd28Y12O60", "method": "Quenched from the melt with the learned potential PET-MAD, which also gave the vibrations, and relaxed with its cell in r²SCAN (our DFT code). The gap with vibrations is from one snapshot, so its difference from the gap at rest is noisy. A gap is at Γ. It passes over one filled level for every 20 anions, and up to as many empty ones that are spread over fewer than ten atoms. The optical permittivity is from r²SCAN in VASP.", "check_against_measurements": {"summary": "Barriers for holes were compared with 18 photoemission values from three groups, mostly of simple oxides on GaN. A change of insulator within one group's values was 0.63 eV off, against 1.03 eV for predicting no change, but among the metal oxides alone it was hardly better than predicting no change. Barriers for electrons failed the same check (1.6 eV off, no better than no change), and oxynitrides, the interface's own dipole and the other properties are unchecked.", "properties": {"barrier for holes": {"bar": "missed, with an error in a change of 0.63 eV, where 0.5 was allowed and predicting no change gives 1.03", "least_change_taken_as_resolved": "0.65 eV"}}, "failed": {"barrier for electrons": "an error in a change of 1.63 eV, against a bar of 0.50 and 1.60 for predicting no change"}}, "known_limit": "Against 12 measured cases on GaN and SiC, ten of this method's conduction edges were within about 0.8 eV, as often high as low. MgO's was about 3 eV too low, and that of an oxide of Al and Ti 1.5 eV too high. So a change in the barrier for electrons between insulators was no better than predicting none. Where our DFT code holds a lanthanide's 4f shell in the core, it uses pslibrary's PAW files with an added f projector. That projector was set by agreement with VASP, so a repeat in VASP isn't wholly independent.", "caveats": ["The learned potential treated Nd as La. DFT has Nd with its 4f shell in the core, so the edges leave out any 4f levels.", "By our own rule, a cell is partly crystallised if its cations' strongest Bragg peak is over half a perfect crystal's. Glassy ones have 0.15 to 0.4 of it, and some lie between.", "The hybrid's gaps of these glasses can miss those of real films by about 2 eV either way. Silica's is 9.9 eV against a measured 8.9 (Afanas'ev and Stesmans, 2000), and MgO's barriers on GaN are 2.3 eV for holes and 0.1 for electrons, against a measured 1.2 and 2.8 (Supardan and colleagues, 2019)."], "quench_ps": 14.1, "partly_crystallised": false, "density_g_cm3": 6.192, "optical_permittivity_zz": 4.054, "gap_ev": {"r2scan": 3.774, "hse06": 4.737, "dielectric_dependent_pbe0": 5.44, "dielectric_dependent_pbe0_with_vibrations": 4.985}, "cations": {"Nd": {"anions_around": 6.5, "median_bond_angstrom": 2.42}, "Y": {"anions_around": 5.5, "median_bond_angstrom": 2.269}}, "largest_force_left_ev_angstrom": 0.022, "structure_from_learned_potential": {"lattice_angstrom": [[11.944, 0.0, 0.0], [0.0, 11.944, 0.0], [0.0, 0.0, 11.944]], "sites_fractional": [["Nd", 0.6738, 0.2512, 0.5842], ["Nd", 0.3078, 0.7714, 0.7575], ["Nd", 0.5113, 0.3577, 0.8192], ["Y", 0.6094, 0.6149, 0.3377], ["Nd", 0.7688, 0.5162, 0.6179], ["O", 0.8097, 0.0433, 0.1078], ["O", 0.9342, 0.6397, 0.5686], ["Nd", 0.0938, 0.435, 0.1669], ["O", 0.1936, 0.7002, 0.3782], ["O", 0.5459, 0.439, 0.3054], ["O", 0.0943, 0.4221, 0.5712], ["O", 0.8654, 0.1663, 0.6014], ["O", 0.1862, 0.8803, 0.6321], ["Nd", 0.083, 0.0078, 0.5132], ["O", 0.4226, 0.8835, 0.8589], ["O", 0.7337, 0.5272, 0.2095], ["O", 0.2481, 0.6359, 0.8759], ["O", 0.1431, 0.248, 0.1607], ["Y", 0.8529, 0.6678, 0.1815], ["O", 0.4352, 0.9091, 0.5678], ["Y", 0.6017, 0.835, 0.164], ["O", 0.5055, 0.9483, 0.0615], ["Nd", 0.786, 0.0445, 0.315], ["O", 0.2914, 0.4873, 0.2244], ["Nd", 0.8442, 0.7866, 0.454], ["O", 0.3527, 0.3927, 0.4942], ["Nd", 0.083, 0.7054, 0.9799], ["Nd", 0.7447, 0.3382, 0.2962], ["O", 0.7679, 0.6377, 0.7868], ["O", 0.4022, 0.1759, 0.3066], ["O", 0.5029, 0.6798, 0.1927], ["O", 0.6855, 0.6595, 0.5025], ["O", 0.1575, 0.3136, 0.7855], ["Y", 0.9198, 0.7243, 0.7332], ["O", 0.2436, 0.7363, 0.1283], ["Nd", 0.5107, 0.1244, 0.1421], ["Nd", 0.7847, 0.0052, 0.6815], ["Y", 0.8469, 0.9005, 0.9965], ["O", 0.7237, 0.7606, 0.2869], ["O", 0.5894, 0.4261, 0.6437], ["Nd", 0.983, 0.2345, 0.7731], ["O", 0.641, 0.8796, 0.7351], ["O", 0.257, 0.6355, 0.6072], ["O", 0.2332, 0.9428, 0.3814], ["O", 0.0239, 0.4455, 0.3457], ["Nd", 0.0886, 0.8362, 0.2611], ["Nd", 0.7449, 0.1955, 0.9581], ["Nd", 0.3143, 0.919, 0.0318], ["O", 0.4918, 0.6829, 0.696], ["O", 0.9633, 0.5614, 0.0732], ["Nd", 0.5031, 0.0504, 0.4358], ["O", 0.9576, 0.8082, 0.1097], ["O", 0.1134, 0.1257, 0.6614], ["Nd", 0.2509, 0.2503, 0.959], ["O", 0.6603, 0.1819, 0.4018], ["O", 0.7191, 0.7756, 0.0321], ["O", 0.1256, 0.999, 0.1614], ["O", 0.0105, 0.5996, 0.8292], ["O", 0.1476, 0.175, 0.4218], ["Nd", 0.5914, 0.4535, 0.0861], ["Nd", 0.9931, 0.2939, 0.4632], ["Y", 0.2913, 0.8044, 0.498], ["O", 0.5188, 0.5643, 0.9355], ["O", 0.9492, 0.9391, 0.3749], ["O", 0.5942, 0.9913, 0.2686], ["O", 0.3782, 0.1945, 0.8077], ["Nd", 0.3399, 0.5463, 0.0134], ["Y", 0.0728, 0.5779, 0.4602], ["Nd", 0.2777, 0.2598, 0.6326], ["Y", 0.2277, 0.112, 0.2656], ["O", 0.8919, 0.2086, 0.288], ["O", 0.1872, 0.4394, 0.993], ["O", 0.6418, 0.1643, 0.7835], ["O", 0.4445, 0.6812, 0.4345], ["O", 0.4281, 0.3568, 0.0113], ["O", 0.1895, 0.8613, 0.8976], ["O", 0.791, 0.3794, 0.4794], ["O", 0.0998, 0.1204, 0.926], ["O", 0.6537, 0.2626, 0.1289], ["Nd", 0.9985, 0.1346, 0.0936], ["Nd", 0.8632, 0.4802, 0.9118], ["Nd", 0.6007, 0.725, 0.8608], ["Y", 0.5777, 0.7962, 0.5769], ["O", 0.9293, 0.8878, 0.6352], ["O", 0.6861, 0.3856, 0.9302], ["O", 0.9607, 0.6889, 0.3294], ["O", 0.3283, 0.1046, 0.0891], ["O", 0.6935, 0.9343, 0.5012], ["O", 0.9136, 0.2879, 0.9724], ["Nd", 0.0765, 0.9739, 0.7993], ["Nd", 0.4852, 0.0393, 0.7543], ["O", 0.4847, 0.161, 0.5904], ["Nd", 0.1618, 0.5013, 0.7464], ["Y", 0.3872, 0.3615, 0.3277], ["Y", 0.4213, 0.5365, 0.5909], ["Y", 0.3349, 0.6562, 0.271], ["O", 0.8729, 0.3931, 0.7426], ["O", 0.3557, 0.4316, 0.7286], ["O", 0.9623, 0.8277, 0.8755], ["O", 0.8685, 0.0504, 0.8627]]}, "structure_after_r2scan": {"lattice_angstrom": [[11.835, 0.033, -0.048], [0.033, 11.783, 0.394], [-0.048, 0.394, 11.679]], "sites_fractional": [["Nd", 0.6974, 0.2648, 0.608], ["Nd", 0.3203, 0.7688, 0.775], ["Nd", 0.5172, 0.3697, 0.8328], ["Y", 0.5833, 0.6499, 0.3231], ["Nd", 0.7573, 0.5281, 0.6146], ["O", 0.8269, 0.0369, 0.1066], ["O", 0.921, 0.6412, 0.5607], ["Nd", 0.0633, 0.3996, 0.1536], ["O", 0.1787, 0.6863, 0.3859], ["O", 0.4582, 0.5039, 0.2489], ["O", 0.1022, 0.4136, 0.5637], ["O", 0.8757, 0.1717, 0.5996], ["O", 0.1964, 0.8816, 0.6426], ["Nd", 0.0835, 0.9976, 0.5076], ["O", 0.4523, 0.8542, 0.9052], ["O", 0.7069, 0.5369, 0.2289], ["O", 0.2471, 0.6301, 0.8892], ["O", 0.1595, 0.2267, 0.151], ["Y", 0.8362, 0.6716, 0.1669], ["O", 0.4398, 0.9041, 0.5274], ["Y", 0.605, 0.8799, 0.1389], ["O", 0.6015, 0.0421, 0.0058], ["Nd", 0.7907, 0.0618, 0.3038], ["O", 0.23, 0.4769, 0.2281], ["Nd", 0.8351, 0.7905, 0.4381], ["O", 0.3619, 0.3839, 0.4976], ["Nd", 0.0766, 0.7015, 0.9783], ["Nd", 0.7836, 0.354, 0.3068], ["O", 0.7696, 0.6306, 0.7855], ["O", 0.4065, 0.1806, 0.3123], ["O", 0.4643, 0.7652, 0.1922], ["O", 0.6703, 0.6732, 0.4922], ["O", 0.152, 0.3085, 0.7878], ["Y", 0.9188, 0.725, 0.7246], ["O", 0.2164, 0.7228, 0.1316], ["Nd", 0.5078, 0.1574, 0.1395], ["Nd", 0.7865, 0.003, 0.6601], ["Y", 0.8413, 0.9083, 0.9761], ["O", 0.7117, 0.7807, 0.267], ["O", 0.5856, 0.4327, 0.6496], ["Nd", 0.9761, 0.2273, 0.7775], ["O", 0.66, 0.873, 0.7468], ["O", 0.2666, 0.6414, 0.6316], ["O", 0.2108, 0.9275, 0.381], ["O", 0.9851, 0.4298, 0.3334], ["Nd", 0.078, 0.8254, 0.2584], ["Nd", 0.7463, 0.2007, 0.9759], ["Nd", 0.315, 0.8856, 0.054], ["O", 0.494, 0.6859, 0.7021], ["O", 0.9467, 0.5539, 0.0697], ["Nd", 0.5363, 0.0643, 0.4424], ["O", 0.9541, 0.8069, 0.0968], ["O", 0.1047, 0.1287, 0.6514], ["Nd", 0.2496, 0.233, 0.9565], ["O", 0.6867, 0.1996, 0.4091], ["O", 0.7159, 0.7769, 0.0249], ["O", 0.1435, 0.9797, 0.1523], ["O", 0.0125, 0.5973, 0.8231], ["O", 0.1589, 0.1724, 0.4143], ["Nd", 0.5913, 0.4486, 0.1003], ["Nd", 0.0054, 0.2772, 0.4726], ["Y", 0.2899, 0.7932, 0.4991], ["O", 0.5031, 0.5542, 0.9497], ["O", 0.9485, 0.9427, 0.361], ["O", 0.5966, 0.0154, 0.2593], ["O", 0.3775, 0.1793, 0.8023], ["Nd", 0.3253, 0.5191, 0.0341], ["Y", 0.0429, 0.5631, 0.4422], ["Nd", 0.2647, 0.2616, 0.6437], ["Y", 0.2413, 0.0905, 0.2652], ["O", 0.9151, 0.2128, 0.2731], ["O", 0.1784, 0.4203, 0.9841], ["O", 0.633, 0.2131, 0.8143], ["O", 0.4247, 0.6652, 0.433], ["O", 0.4284, 0.3325, 0.0353], ["O", 0.2012, 0.8583, 0.9046], ["O", 0.7998, 0.3969, 0.4889], ["O", 0.0985, 0.1088, 0.9211], ["O", 0.6707, 0.2709, 0.1526], ["Nd", 0.0097, 0.1157, 0.0951], ["Nd", 0.866, 0.4727, 0.903], ["Nd", 0.6029, 0.7123, 0.8707], ["Y", 0.5821, 0.8071, 0.5858], ["O", 0.9334, 0.8886, 0.613], ["O", 0.691, 0.4015, 0.9441], ["O", 0.9418, 0.6845, 0.3187], ["O", 0.3462, 0.0717, 0.0902], ["O", 0.7037, 0.9351, 0.4851], ["O", 0.9285, 0.2862, 0.9827], ["Nd", 0.0882, 0.9705, 0.7935], ["Nd", 0.525, 0.0468, 0.8158], ["O", 0.5955, 0.094, 0.6266], ["Nd", 0.1694, 0.5025, 0.7579], ["Y", 0.35, 0.3591, 0.3253], ["Y", 0.4214, 0.5351, 0.5943], ["Y", 0.3165, 0.6402, 0.2742], ["O", 0.8475, 0.3763, 0.7379], ["O", 0.3517, 0.4251, 0.7372], ["O", 0.9627, 0.8314, 0.8623], ["O", 0.862, 0.0609, 0.8461]]}, "run_times": ["r²SCAN and HSE06 on the channel's crystal in our DFT code (8 atoms): 8 s on 16 vCPUs (Intel Xeon).", "melt, quench and vibrations of the glass with PET-MAD, 6 runs (100 atoms): 1,674 to 1,857 s each on 4 vCPUs (AMD EPYC).", "r²SCAN relaxation of the glass in our DFT code, 6 runs (100 atoms): 216 to 1,035 s each on 16 vCPUs (Intel Xeon).", "levels of the glass in our DFT code, once with HSE06 and twice with dielectric-dependent PBE0, 6 runs (100 atoms): 353 to 1,358 s each on 16 vCPUs (Intel Xeon).", "melt and quench of the insulator on the channel with PET-MAD, 10 runs (270 atoms): 1,074 to 1,555 s each on 16 vCPUs (AMD EPYC).", "r²SCAN relaxation of the stack in our DFT code, 10 runs (366 atoms): 333 to 855 s each on 16 vCPUs (Intel Xeon)."]}